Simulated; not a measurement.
{"material": "amorphous SiO₂/largely crystalline HfO₂ with an oxide layer of 50% Na and 50% Zr", "family": "dipole layers between amorphous silica and largely crystalline hafnia", "design": {"dopant": "Zr", "codopant": "Na", "share": 50}, "added_cations_1e14_per_cm2": {"Na": 3.63, "Zr": 3.63}, "method": "Learned potentials made this structure. NEP89 quenched the two films, and PET-MAD relaxed them, and then, with every mass set to 25 u, melted the middle of the stack at 5000 K, held it at 3200 K for 4.5 ps, cooled it to 1400 K in 9 ps and then to 100 K, and relaxed it. r²SCAN at 500 eV (PAW, Γ point, dipole correction) then relaxed it for up to 12 steps, towards 0.12 eV/Å. Atoms tagged 0 stayed where the potentials put them, and those tagged 2 moved as one body. The undoped stacks' and crystalline oxides' values were calculated beforehand in the DFT code, with the same PAW files. A threshold shift is the vacuum step of a blank, which is the same stack with a layer of HfO₂, less this stack's.", "check_against_measurements": "This method missed its check: for six elements, differences between mean shifts were 0.32 V off, where 0.25 was allowed and predicting no change gives 0.44. That supports a large change's direction, and not its size. The other quantities are unchecked. No measured shift was compared for Na. No measured shift was compared for Zr.", "limits": "There is no silicon channel, gate metal or fixed charge, and the layer was put at the interface by hand. The potentials have no explicit long-range electrostatics. PET-MAD's energies favour large dipoles more than r²SCAN's do, so it probably exaggerates differences between layers. The slab's free faces can set its gap. The melt's height is fixed by an assumed volume for each oxide, which the added thickness mostly repeats.", "note": "This is one small glass. Its step scatters from glass to glass by 0.6 to 1.2 V, depending on the layer, so only the mean of many is a prediction. A state's shares are as the DFT code divides it among the atoms, and another division would give other shares.", "zero_of_the_shifts": "The blank only adds HfO₂ to HfO₂, which should shift nothing, yet its vacuum step lies 0.26 ± 0.05 V from that of the stack with no layer, for an unknown cause. So the zero of these shifts is unsure by about that much, and those from the blank were mostly more negative than the measured ones.", "threshold_shift_of_all_cells_V": {"mean": -0.966, "standard_error": 0.083, "cells": 127, "mean_from_the_stack_with_no_layer": -0.701}, "r2SCAN": {"vacuum_step_hafnia_less_silica_eV": -0.667, "slab_gap_eV": 4.15, "highest_filled_state_shares": {"O": 0.94, "Si": 0.0, "Hf": 0.05, "Zr": 0.0, "Na": 0.01}, "lowest_empty_state_shares": {"O": 0.4, "Si": 0.01, "Hf": 0.38, "Zr": 0.2, "Na": 0.01}, "threshold_shift_V": -0.599, "largest_force_left_eV_per_angstrom": 0.069, "dopants": {"Na": {"effective_coordination_number": 4.71, "oxygen_bond_angstrom": 2.425, "share_of_its_oxygens_on_Si": 0.33, "share_of_its_oxygens_on_Hf": 0.72}, "Zr": {"effective_coordination_number": 5.37, "oxygen_bond_angstrom": 2.073, "share_of_its_oxygens_on_Si": 0.4, "share_of_its_oxygens_on_Hf": 0.75}}, "Si_O_Si_bridges": 40, "oxygens_on_one_Si": 16, "O_O_bonds": 0}, "structure_from_the_learned_potentials": {"cell_angstrom": [10.5, 10.5, 29.0], "elements": "O O Si O O O O O O Si Si O Si Si Si O O O Si O O O Si O O O Si Si O O Si O O O Si O Si O O Si O O O O O Si O Si O Si Si O O Si Si Si O O O O O Si O O O O Si Si O O O O Hf O O Hf Hf O O Hf O O O Hf O O O O O O O O O Hf O O O Hf Hf O O Hf O Hf O O Hf O Hf O Hf O O O Hf O Hf Hf O O O O O Hf Hf O Hf Hf Hf Hf O O O O O O Hf O O O O Hf O O Zr O Na O Zr Zr Na O O O O Na O Na O O Zr O", "tags": "011110111000001011111011111000010110111000100010011000110110111011010101211221211111222112112222112221111222212121111222221121121111112211222222111111111111111111", "positions_angstrom": [[4.499, 5.243, 8.322], [1.925, 2.876, 10.119], [6.659, 3.837, 11.69], [6.708, 8.349, 16.14], [4.428, 9.207, 14.456], [5.368, 9.921, 8.152], [9.345, 5.76, 12.983], [9.524, 9.298, 12.162], [9.423, 8.396, 9.596], [0.792, 3.009, 8.973], [7.914, 2.068, 6.698], [8.447, 5.785, 8.832], [2.76, 0.124, 5.958], [0.438, 2.083, 6.188], [9.029, 6.829, 9.933], [2.792, 8.955, 5.545], [3.719, 4.163, 14.963], [7.235, 7.581, 13.552], [2.317, 4.147, 15.762], [10.379, 6.221, 10.58], [4.83, 7.004, 10.325], [0.823, 3.657, 5.803], [4.174, 8.31, 11.03], [5.927, 1.035, 10.195], [6.957, 5.038, 12.79], [9.357, 0.666, 10.389], [1.957, 3.43, 18.682], [3.788, 9.513, 8.346], [1.086, 4.467, 8.254], [6.609, 2.054, 5.693], [2.963, 7.455, 6.375], [5.214, 9.328, 11.727], [4.731, 3.863, 6.068], [6.849, 0.315, 12.8], [4.745, 5.421, 9.918], [4.02, 1.155, 5.54], [2.39, 3.86, 11.348], [8.104, 10.383, 15.3], [7.887, 6.853, 11.088], [8.201, 5.135, 7.375], [9.337, 1.757, 5.945], [6.716, 5.608, 6.806], [10.412, 2.131, 12.31], [8.079, 3.522, 7.402], [2.84, 0.066, 7.577], [6.01, 0.874, 8.568], [6.07, 4.557, 10.352], [5.057, 2.26, 6.226], [9.622, 5.495, 6.604], [9.404, 2.168, 11.032], [6.351, 10.411, 11.331], [3.342, 8.028, 7.852], [1.396, 0.926, 5.498], [5.08, 5.308, 6.793], [3.074, 8.836, 13.643], [0.266, 6.037, 12.145], [7.493, 1.018, 7.889], [2.899, 2.83, 12.486], [8.025, 2.947, 11.496], [1.676, 6.366, 6.392], [3.505, 4.852, 10.772], [7.844, 6.411, 12.635], [9.906, 3.077, 9.793], [4.261, 6.503, 5.995], [3.456, 9.297, 9.942], [1.246, 4.745, 12.116], [0.707, 5.04, 6.742], [9.002, 9.592, 10.659], [0.707, 1.94, 7.77], [1.928, 0.655, 17.09], [5.08, 1.998, 7.839], [7.409, 9.524, 10.513], [9.051, 4.587, 21.963], [5.596, 10.286, 19.797], [8.851, 4.884, 19.802], [3.8, 2.0, 23.069], [7.3, 2.001, 23.071], [2.81, 3.767, 17.317], [5.549, 5.949, 23.444], [3.684, 0.446, 19.268], [1.925, 9.979, 19.82], [5.579, 2.923, 12.426], [7.152, 2.31, 18.186], [0.159, 8.99, 13.73], [0.296, 8.723, 21.687], [9.052, 3.144, 23.493], [3.799, 8.722, 21.684], [2.494, 7.032, 18.227], [0.458, 3.062, 18.035], [3.804, 6.001, 21.485], [7.163, 10.258, 17.721], [10.394, 7.922, 17.654], [7.294, 8.721, 21.686], [9.044, 9.835, 21.97], [7.298, 6.002, 21.485], [9.045, 0.701, 23.443], [2.265, 4.651, 19.699], [1.429, 7.353, 16.627], [5.547, 9.839, 21.973], [7.304, 3.472, 21.677], [2.049, 3.142, 23.487], [0.301, 0.738, 19.364], [9.736, 8.22, 15.25], [0.306, 1.515, 16.265], [7.572, 4.95, 17.607], [0.3, 6.003, 21.484], [5.552, 4.589, 21.962], [5.548, 0.704, 23.45], [0.296, 7.246, 23.073], [9.146, 10.0, 19.882], [3.798, 7.247, 23.073], [5.482, 4.786, 19.773], [9.044, 8.39, 23.498], [7.788, 7.76, 18.462], [7.134, 6.012, 19.279], [4.019, 9.388, 17.79], [8.748, 8.929, 16.909], [0.298, 1.999, 23.067], [2.047, 5.947, 23.44], [3.802, 3.471, 21.675], [2.048, 0.7, 23.44], [0.296, 0.752, 21.484], [5.442, 7.532, 19.872], [7.553, 0.737, 19.452], [7.294, 7.246, 23.074], [9.014, 2.576, 16.23], [7.236, 1.469, 16.278], [2.047, 9.834, 21.968], [6.565, 9.392, 14.329], [4.0, 6.208, 19.313], [9.846, 0.222, 17.542], [2.089, 8.468, 14.953], [6.394, 3.114, 15.382], [2.226, 2.014, 19.453], [3.805, 0.752, 21.486], [2.047, 8.39, 23.496], [5.849, 8.51, 18.102], [3.24, 1.358, 14.604], [7.295, 0.752, 21.487], [0.3, 3.472, 21.673], [5.545, 8.393, 23.502], [2.051, 4.586, 21.962], [9.048, 5.949, 23.442], [5.55, 3.146, 23.488], [3.759, 0.214, 16.228], [5.613, 0.707, 15.288], [8.939, 3.601, 13.979], [2.089, 10.01, 12.972], [8.847, 3.56, 18.258], [1.61, 1.524, 13.338], [0.372, 7.392, 19.725], [0.849, 7.326, 12.867], [0.303, 0.469, 14.598], [1.278, 3.008, 15.114], [3.371, 7.844, 12.379], [5.315, 3.681, 17.625], [9.182, 2.03, 19.655], [6.454, 6.022, 15.775], [5.259, 6.499, 17.707], [1.481, 5.529, 15.87], [4.845, 2.636, 14.22], [4.43, 1.445, 17.678]]}, "structure_after_r2SCAN": {"cell_angstrom": [10.5, 10.5, 29.0], "elements": "O O Si O O O O O O Si Si O Si Si Si O O O Si O O O Si O O O Si Si O O Si O O O Si O Si O O Si O O O O O Si O Si O Si Si O O Si Si Si O O O O O Si O O O O Si Si O O O O Hf O O Hf Hf O O Hf O O O Hf O O O O O O O O O Hf O O O Hf Hf O O Hf O Hf O O Hf O Hf O Hf O O O Hf O Hf Hf O O O O O Hf Hf O Hf Hf Hf Hf O O O O O O Hf O O O O Hf O O Zr O Na O Zr Zr Na O O O O Na O Na O O Zr O", "tags": "011110111000001011111011111000010110111000100010011000110110111011010101211221211111222112112222112221111222212121111222221121121111112211222222111111111111111111", "positions_angstrom": [[4.499, 5.243, 8.322], [1.952, 2.823, 10.07], [6.651, 3.729, 11.63], [6.539, 8.093, 15.982], [4.298, 8.979, 14.359], [5.368, 9.921, 8.152], [9.394, 5.628, 12.902], [9.455, 9.201, 12.091], [9.439, 8.358, 9.536], [0.792, 3.009, 8.973], [7.914, 2.068, 6.698], [8.447, 5.785, 8.832], [2.76, 0.124, 5.958], [0.438, 2.083, 6.188], [9.075, 6.802, 9.91], [2.792, 8.955, 5.545], [3.626, 3.954, 14.85], [7.274, 7.428, 13.49], [2.204, 3.928, 15.615], [10.429, 6.17, 10.521], [4.883, 6.944, 10.29], [0.823, 3.657, 5.803], [4.2, 8.23, 10.995], [5.891, 0.992, 10.192], [6.998, 4.91, 12.728], [9.392, 0.601, 10.31], [1.776, 3.15, 18.506], [3.788, 9.513, 8.346], [1.086, 4.467, 8.254], [6.609, 2.054, 5.693], [2.963, 7.455, 6.375], [5.264, 9.207, 11.732], [4.731, 3.863, 6.068], [6.831, 0.254, 12.768], [4.78, 5.362, 9.91], [4.02, 1.155, 5.54], [2.434, 3.768, 11.32], [8.015, 10.075, 15.16], [7.942, 6.803, 11.065], [8.201, 5.135, 7.375], [9.337, 1.757, 5.945], [6.716, 5.608, 6.806], [10.381, 2.081, 12.247], [8.079, 3.522, 7.402], [2.84, 0.066, 7.577], [6.01, 0.874, 8.568], [6.109, 4.491, 10.294], [5.057, 2.26, 6.226], [9.622, 5.495, 6.604], [9.391, 2.098, 10.967], [6.35, 10.354, 11.302], [3.342, 8.028, 7.852], [1.396, 0.926, 5.498], [5.08, 5.308, 6.793], [2.937, 8.622, 13.551], [0.309, 5.946, 12.081], [7.493, 1.018, 7.889], [2.89, 2.673, 12.414], [7.986, 2.813, 11.406], [1.676, 6.366, 6.392], [3.562, 4.764, 10.775], [7.892, 6.271, 12.578], [9.902, 3.061, 9.774], [4.261, 6.503, 5.995], [3.498, 9.274, 9.946], [1.296, 4.665, 12.07], [0.707, 5.04, 6.742], [8.99, 9.544, 10.587], [0.707, 1.94, 7.77], [1.807, 0.404, 16.895], [5.08, 1.998, 7.839], [7.396, 9.506, 10.421], [8.838, 4.256, 21.784], [5.403, 9.973, 19.615], [8.643, 4.577, 19.642], [3.586, 1.669, 22.889], [7.086, 1.67, 22.891], [2.667, 3.526, 17.172], [5.335, 5.618, 23.264], [3.486, 0.141, 19.087], [1.724, 9.659, 19.636], [5.533, 2.845, 12.328], [6.994, 2.046, 18.002], [0.044, 8.864, 13.679], [0.082, 8.392, 21.508], [8.839, 2.814, 23.313], [3.586, 8.392, 21.504], [2.294, 6.739, 18.022], [0.297, 2.856, 17.807], [3.59, 5.67, 21.305], [7.023, 9.991, 17.562], [10.172, 7.565, 17.601], [7.08, 8.39, 21.506], [8.83, 9.504, 21.791], [7.084, 5.672, 21.305], [8.831, 0.37, 23.263], [2.049, 4.361, 19.539], [1.181, 7.112, 16.459], [5.334, 9.508, 21.794], [7.09, 3.141, 21.497], [1.835, 2.811, 23.307], [0.096, 0.39, 19.213], [9.764, 7.958, 15.215], [0.184, 1.284, 16.133], [7.41, 4.69, 17.428], [0.086, 5.672, 21.304], [5.338, 4.258, 21.782], [5.334, 0.373, 23.27], [0.083, 6.915, 22.894], [8.918, 9.706, 19.687], [3.584, 6.916, 22.894], [5.283, 4.476, 19.579], [8.83, 8.06, 23.318], [7.572, 7.477, 18.324], [6.936, 5.712, 19.112], [3.827, 9.104, 17.613], [8.602, 8.631, 16.824], [0.084, 1.668, 22.887], [1.834, 5.616, 23.26], [3.588, 3.14, 21.495], [1.834, 0.369, 23.26], [0.082, 0.421, 21.304], [5.22, 7.229, 19.694], [7.347, 0.48, 19.283], [7.08, 6.916, 22.895], [8.884, 2.314, 16.056], [7.133, 1.2, 16.114], [1.834, 9.503, 21.788], [6.438, 9.175, 14.2], [3.802, 5.9, 19.117], [9.745, -0.088, 17.348], [1.973, 8.311, 14.884], [6.266, 2.882, 15.277], [2.01, 1.72, 19.258], [3.592, 0.421, 21.306], [1.834, 8.059, 23.316], [5.659, 8.218, 17.934], [3.162, 1.154, 14.466], [7.081, 0.422, 21.307], [0.086, 3.141, 21.493], [5.331, 8.062, 23.322], [1.838, 4.255, 21.782], [8.834, 5.618, 23.262], [5.337, 2.816, 23.308], [3.635, -0.051, 16.07], [5.506, 0.468, 15.147], [9.114, 3.442, 13.89], [2.003, 9.823, 12.868], [8.685, 3.301, 18.078], [1.567, 1.352, 13.216], [0.353, 7.03, 19.575], [0.861, 7.249, 12.799], [0.195, 0.314, 14.422], [1.179, 2.78, 14.96], [3.347, 7.694, 12.271], [5.163, 3.394, 17.443], [9.025, 1.735, 19.44], [6.265, 5.706, 15.616], [5.065, 6.218, 17.524], [1.34, 5.297, 15.677], [4.762, 2.43, 14.088], [4.281, 1.159, 17.553]]}, "run_times": ["melt and quench of 2 cells with the learned potential PET-MAD, 64 runs (162 atoms): 2,088 to 6,656 s each on 4 vCPUs (AMD EPYC, Intel Xeon).", "r²SCAN relaxation, 127 runs (162 atoms): 109 to 982 s each on 16 vCPUs (AMD EPYC, Intel Xeon).", "HSE06 single point, 4 runs (162 atoms): 477 to 1,001 s each on 16 vCPUs (AMD EPYC, Intel Xeon)."]}